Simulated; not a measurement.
{"series": "AlH(CH3)2*, on the clean faces of conductors", "what_changes": "the face", "about": "These values are gathered from the members' own records, and the series may have further members that aren't given here. A pair of members is compared in the methods that have both. The methods disagree on it if two put it in opposite orders, each by more than any stated margin, and it's otherwise too close to tell if one is within that margin. Signs are counted likewise. A percentage is null where the mean size is within the margin. Agreement between methods doesn't show that they're right.", "quantities": [{"quantity": "the energy of AlH(CH3)2(g) → AlH(CH3)2*, in eV", "methods_and_checks": ["Plane-wave PAW DFT. rev-vdW-DF2 made the structures and vibrations, from starts that learned potentials proposed, and r²SCAN+rVV10, optB88-vdW and RPBE are single points on those structures. optB88-vdW is close kin to rev-vdW-DF2, so their agreement shows little, and RPBE has no dispersion, so it binds large fragments too weakly. A star marks what is adsorbed. Each fragment is alone in its cell on a clean face, where a film that grows is crowded and rough. Energies are electronic, with no zero-point energy unless they say so. Against 9 binding energies of H, O and small molecules on Ru, Rh and Ir, derived from measurements, the mean absolute error was 0.33 eV (29% of the mean size) in rev-vdW-DF2, 0.49 (43%) in r²SCAN+rVV10, 0.33 (29%) in optB88-vdW and 0.29 (25%) in RPBE. In rev-vdW-DF2, all of them were too strong. RPBE's error is mostly that of NH₃ and two alkanes, which it binds too weakly or not at all. In rev-vdW-DF2, 7 differences between them of over 0.2 eV (0.61 on average) were 25% off, and 100% had the right sign. So rev-vdW-DF2 missed our pass mark (0.2 eV and 25%, with differences under 50% off and 85% right in sign). Trends between faces are barely tested. No measured case had a halogen, a precursor or a large ligand, or was on Mo or a compound. In all 26 whole reactions that were checked against tabulated enthalpies (of metal halides, carbonyls and RuO₄), all four methods put the way from the gaseous precursor to the film too far uphill, by a mean 1.6 to 1.9 eV a molecule (47% to 57% of the mean size). Their spread doesn't show this error, and how it's shared among the steps is unknown."], "members": [{"member": "Al₃Sc(111)", "note": "In DFT 1 of its 6 starts didn't stay whole, and the lowest of those became Al(CH3)2* + H*, so this minimum may be a high and short-lived one, whose energy is no guide to how strongly the face binds it.", "rev-vdW-DF2": -1.62, "r²SCAN+rVV10": -1.81, "optB88-vdW": -1.59, "RPBE": -0.89}, {"member": "Al₃Ta(110)", "rev-vdW-DF2": -1.7, "r²SCAN+rVV10": -1.96, "optB88-vdW": -1.65, "RPBE": -1.01}, {"member": "Al₃Ti(110)", "note": "In DFT 2 of its 6 starts didn't stay whole, and the lowest of those became AlH(CH3)* + CH3*, so this minimum may be a high and short-lived one, whose energy is no guide to how strongly the face binds it.", "rev-vdW-DF2": -1.48, "r²SCAN+rVV10": -1.7, "optB88-vdW": -1.43, "RPBE": -0.81}, {"member": "CoAl(110)", "note": "In DFT 1 of its 3 starts didn't stay whole, and the lowest of those became Al(CH3)* + CH3* + H*, so this minimum may be a high and short-lived one, whose energy is no guide to how strongly the face binds it.", "rev-vdW-DF2": -2.56, "r²SCAN+rVV10": -2.85, "optB88-vdW": -2.49, "RPBE": -1.82}, {"member": "IrAl(110)", "note": "It is 0.72 eV higher in rev-vdW-DF2 in the lowest pose found with no bond past the usual limit.", "rev-vdW-DF2": -2.85, "r²SCAN+rVV10": -3.22, "optB88-vdW": -2.78, "RPBE": -2.13}, {"member": "NiAl(100)", "note": "In DFT 2 of its 5 starts didn't stay whole, and the lowest of those became AlH(CH3)* + CH3*, so this minimum may be a high and short-lived one, whose energy is no guide to how strongly the face binds it.", "rev-vdW-DF2": -2.17, "r²SCAN+rVV10": -2.44, "optB88-vdW": -2.15, "RPBE": -1.47}, {"member": "NiAl(110)", "rev-vdW-DF2": -1.78, "r²SCAN+rVV10": -2.09, "optB88-vdW": -1.72, "RPBE": -1.06}, {"member": "Ni₂Al₃(10-11)", "rev-vdW-DF2": -1.83, "r²SCAN+rVV10": -1.94, "optB88-vdW": -1.9, "RPBE": -1.33}, {"member": "RhAl(110)", "note": "It is 0.44 eV higher in rev-vdW-DF2 in the lowest pose found with no bond past the usual limit.", "rev-vdW-DF2": -2.43, "r²SCAN+rVV10": -2.72, "optB88-vdW": -2.36, "RPBE": -1.69}, {"member": "RuAl(100)", "rev-vdW-DF2": -1.99, "r²SCAN+rVV10": -2.23, "optB88-vdW": -1.97, "RPBE": -1.28}, {"member": "RuAl(110)", "note": "In DFT 3 of its 6 starts didn't stay whole, and the lowest of those became Al(CH3)* + CH3* + H*, so this minimum may be a high and short-lived one, whose energy is no guide to how strongly the face binds it.", "rev-vdW-DF2": -2.81, "r²SCAN+rVV10": -3.19, "optB88-vdW": -2.68, "RPBE": -1.97}, {"member": "γ-TiAl(110)", "rev-vdW-DF2": -1.58, "r²SCAN+rVV10": -1.81, "optB88-vdW": -1.5, "RPBE": -0.85}, {"member": "η₂-CuAl(001)", "rev-vdW-DF2": -1.75, "r²SCAN+rVV10": -2.03, "optB88-vdW": -1.75, "RPBE": -1.03}, {"member": "θ-CuAl₂(001)", "rev-vdW-DF2": -1.53, "r²SCAN+rVV10": -1.71, "optB88-vdW": -1.57, "RPBE": -0.97}, {"member": "θ-CuAl₂(101)", "rev-vdW-DF2": -1.37, "r²SCAN+rVV10": -1.66, "optB88-vdW": -1.39, "RPBE": -0.76}], "agreement": {"margin": 0.05, "all methods but RPBE": {"on_each_member's_sign": {"agree": 15, "disagree": 0}, "on_each_pair's_order": {"agree": 93, "disagree": 3, "too_close_to_tell": 9}}, "all methods": {"on_each_member's_sign": {"agree": 15, "disagree": 0}, "on_each_pair's_order": {"agree": 89, "disagree": 4, "too_close_to_tell": 12}}, "r²SCAN+rVV10 against rev-vdW-DF2": {"on_each_member's_sign": {"agree": 15, "disagree": 0}, "on_each_pair's_order": {"agree": 94, "disagree": 1, "too_close_to_tell": 10}, "mean_difference": -0.261, "mean_absolute_difference_as_percent_of_the_mean_size": 13.3, "mean_absolute_difference_in_changes_between_members_as_percent_of_their_mean_size": 14.4}, "optB88-vdW against rev-vdW-DF2": {"on_each_member's_sign": {"agree": 15, "disagree": 0}, "on_each_pair's_order": {"agree": 96, "disagree": 0, "too_close_to_tell": 9}, "mean_difference": 0.0347, "mean_absolute_difference_as_percent_of_the_mean_size": 2.6, "mean_absolute_difference_in_changes_between_members_as_percent_of_their_mean_size": 10.6}, "RPBE against rev-vdW-DF2": {"on_each_member's_sign": {"agree": 15, "disagree": 0}, "on_each_pair's_order": {"agree": 92, "disagree": 1, "too_close_to_tell": 12}, "mean_difference": 0.692, "mean_absolute_difference_as_percent_of_the_mean_size": 35.2, "mean_absolute_difference_in_changes_between_members_as_percent_of_their_mean_size": 15.5}}}]}